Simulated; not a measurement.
{"formula": "MoO3", "space_group": "P2_1/m", "property": "doping limits", "method": {"name": "r²SCAN+rVV10 supercells of the charged native defects, at one k-point, corrected for their size, and set against HSE06's band edges, with the energies of some that come near setting a limit from a larger supercell of 144 atoms", "program": "VASP 6.6.1, with our DFT code for the band edges and the permittivity, and pydefect 0.10.1 for the correction", "known_error": "Where two crystals' limits differed by 0.75 eV or more, the one with the lower value had reached the higher measured carrier density in 26 of 26 p-type pairs, mostly against three oxides, and 36 of 47 n-type ones, and in wide gaps the limits can be too hopeful by 0.7 eV or more."}, "notes": ["The limits are from vacancies of Mo and O; interstitial Mo and O; the antisites O on Mo and Mo on O. Net charges are in brackets, with any spin. With its electrons paired, each is taken at its usual charges, or, if it has none, at growing charges of both signs, up to one that is too great for it, and beyond 4 only as far as its ions' full charges lead. Unpaired electrons are tried where one of those states has a level for them. A listed state needn't be the defect's stable one anywhere in the gap, and at a high charge may include carriers that the host traps beside it. The supercell has 72 atoms, and its images lie 9.6 Å apart. There, at one mean-value k-point, away from Γ, VASP relaxed 77 defect structures with PBEsol, and then, with r²SCAN+rVV10, each defect's best at each charge that it held. A relaxation stops, often at its first step in the second functional, once it is predicted to gain under 4 meV more in the first or 8 meV in the second, and that gain is counted. One that runs out of steps may have up to 50 meV left. The size correction (after Kumagai and Oba) uses a static permittivity of 6 to 29 by axis.", "A limit is the Fermi level at which the first of these native defects costs nothing, and says nothing of whether a dopant dissolves or is shallow.", "The remaining notes are on the crystal's structure and ground state.", "The gap in r²SCAN+rVV10 is typically 20 to 30% too narrow, by our tests."], "caution": "The crystal's structure or ground state is in some doubt; see the notes after the results.", "values": {"host_band_gap_eV": 3.29, "p_type_limit_above_valence_band_eV": 1.45, "n_type_limit_below_conduction_band_eV": null, "growth_for_these_limits": "the one that needs the least gas"}, "structure": {"cell": {"a": 3.906, "b": 3.677, "c": 7.076, "beta": 103.56}, "sites": [["Mo", "2e", 0.1672, 0.25, 0.2102], ["O", "2e", 0.2275, 0.25, 0.4517], ["O", "2e", 0.5961, 0.25, 0.1778], ["O", "2e", 0.9438, 0.25, 0.8674]], "relaxed_in": "r²SCAN+rVV10", "starting_structure": "a calculated one from the Materials Project"}, "ground_state": {"method": "r²SCAN+rVV10", "program": "our DFT code", "energy_above_hull_meV_per_atom": 24, "magnetic_order": "none"}, "notes_on_the_results": {"notes": ["Aligned by the mean electrostatic potential, HSE06's valence-band top lies 0.65 eV below r²SCAN+rVV10's, and its conduction-band bottom 0.30 eV above r²SCAN+rVV10's, whose gap is 2.33 eV with the supercell's settings. HSE06 can make a gap this wide too narrow, and both limits too hopeful. In our tests the limits were up to 0.7 eV too hopeful in main-group oxides and nitrides, and the gaps fell shortest in salts, while those of titanates and a tantalate were about right. The chemical potentials are bounded by the crystal's competing phases, calculated in our DFT code with r²SCAN+rVV10 at 0 K, and by O₂ at 1000 K and 1 bar, with free energies from CODATA and the NIST-JANAF tables. Any lower form of its own formula is ignored.", "With r²SCAN+rVV10, VASP also relaxed the defects that come within 0.2 eV of setting the p-type limit in a larger supercell, of 144 atoms whose images lie 12.2 Å apart, and corrected them likewise. That changed their energies by −0.60 eV for the O vacancy (2+), −0.27 eV for interstitial Mo (6+) and −0.41 eV for interstitial Mo (5+, spin 1/2). The results include those changes, while the structures and the other defects' energies are the first cell's. The first cell alone gave a p-type limit of 1.15 eV. In our tests, doubling the cell once more moved such defects' pinning levels by 0.03 eV on average, either way, and by 0.16 at most.", "p-type limit: 1.45 eV, counted from the valence-band top into the gap. With the Fermi level there, the O vacancy (2+) costs nothing. This is with chemical potentials, counted from the elements at 0 K, of −5.86 eV for Mo and −0.81 eV for O, in equilibrium with solid Mo₉O₂₆ from the Materials Project. By these energies the crystal can't form from O₂ at 1000 K and 1 bar (−1.10 eV for O), so the growth that needs the least of that gas is taken, whether or not it is the best. For p-type doping it is usually the worst.", "In that growth, with the Fermi level at the valence-band top, the formation energies, in the order in which the donors would pin it, are −2.89 eV for the O vacancy (2+), −5.28 eV for interstitial Mo (5+, spin 1/2), −6.22 eV for interstitial Mo (6+), −5.54 eV for Mo on O (8+), −4.40 eV for Mo on O (7+, spin 1/2), −2.53 eV for Mo on O (6+), −1.57 eV for Mo on O (5+, spin 1/2), −0.17 eV for the O vacancy (+, spin 1/2), −0.17 eV for Mo on O (4+, spin 1), 1.47 eV for Mo on O (3+, spin 1/2), 3.48 eV for Mo on O (2+, spin 1) and 5.82 eV for Mo on O (+, spin 1/2). For a lower form of Mo on O (6+) there is only a rough estimate from PBEsol, by which it would pin the Fermi level later. Around the O vacancy (2+), its nearest Mo (at first 1.74 Å away) moves about 0.5 Å outwards.", "n-type limit: not settled, since a calculation gave no energy for the Mo vacancy (6−), which might pin first. The structures that did settle put it at −0.60 eV or more, counted from the conduction-band bottom into the gap. Only with the Fermi level at that value would O on Mo (4−, spin 1) and interstitial O (2−) cost nothing. This is in the same growth.", "In that growth, with the Fermi level at the conduction-band bottom, the formation energies, in the order in which the acceptors would pin it, are 2.40 eV for O on Mo (4−, spin 1), 1.20 eV for interstitial O (2−), 3.21 eV for O on Mo (5−, spin 3/2), 4.21 eV for O on Mo (6−, spin 1), 5.26 eV for O on Mo (7−, spin 3/2), 3.60 eV for O on Mo (3−, spin 1/2), 4.33 eV for O on Mo (2−), 2.39 eV for interstitial O (−, spin 1/2), 10.15 eV for Mo on O (2−), 7.17 eV for O on Mo (−, spin 1/2) and 9.32 eV for Mo on O (−, spin 1/2). Where a defect costs more at a greater charge, by these energies it never takes that charge with the Fermi level in the gap. O on Mo (4−, spin 1) has 1 O at 1.22 Å, where Mo had 4 O at 1.67 to 1.94 Å (of which 3 O are now 2.50 to 2.71 Å away), and lies 1.0 Å off the site.", "O on Mo (2+) and O on Mo (+) are left out, since each doesn't hold that charge here, and takes electrons from the valence band or from distant atoms. O on Mo (8−), Mo on O (4−) and Mo on O (3−) are left out, since each doesn't hold that charge here, and gives electrons to the conduction band or to distant atoms. Whether a defect holds a charge was tested only in PBEsol or r²SCAN, so a state that is left out might be held with the Fermi level between r²SCAN's band edge and HSE06's. A hole or an electron in a wide orbital that is made of a band's own states is taken to move with that band's edge from r²SCAN to HSE06. The formation energies above include that change, which is 0.61 eV for O on Mo (6−, spin 1), 0.65 eV for O on Mo (−, spin 1/2), 0.30 eV for O on Mo (5−, spin 3/2), 0.61 eV for O on Mo (7−, spin 3/2) and 0.61 eV for Mo on O (2−).", "The remaining notes are on the crystal's structure and ground state.", "The crystal lies 24 meV per atom above another structure of this formula, in space group P2_1/c."]}, "run_times": {"this_property": ["Our DFT code, r²SCAN single point, 2 runs (8 atoms): 6 s (90 k-points) and 10 s (384 k-points) on 4 vCPUs (AMD EPYC).", "Our DFT code, r²SCAN single point with band energies, 4 runs (8 atoms): from 7 s (90 k-points, bands at 32 k-points) to 10 s (192 k-points, bands at 4 k-points) on 4 vCPUs (AMD EPYC), summing to 33 s.", "Our DFT code, HSE06 single point with band energies (8 atoms, 90 k-points, bands at 7 k-points): 35 s on 16 vCPUs (AMD EPYC).", "Our DFT code, r²SCAN DFPT Γ-point phonons, permittivity and Born charges with their ground state (8 atoms, 90 k-points, further k-points of its own for the field's response): 23 s on 4 vCPUs (Intel Xeon 6975P-C).", "pydefect, finite-size charge corrections, 106 runs: 2 to 4 s each on 4 vCPUs, summing to 3.9 min.", "Its runs, timed or not, include those on the perfect crystal, and any on an element, but not those behind its hull of competing phases."]}}